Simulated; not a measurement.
{"formula": "W2MoTe2Se4", "space_group": "P3m1", "property": "band gap under pressure", "method": {"name": "r²SCAN+rVV10, from cells of slightly less and more volume with the shape and atoms relaxed, at 0 K", "program": "dft", "known_error": "In our tests of r²SCAN on nine mostly stiff crystals without moments, the gap's dE/d ln V was on average 1.0 eV from the measured one and its dE/dP 7 meV per GPa, though a soft crystal's error per GPa can be many times that."}, "notes": ["Its molecules, chains or layers are only weakly bound to one another, so the modulus, and any slope per GPa, is rough.", "The remaining notes are on the crystal's structure and ground state.", "The ground state's two gaps alone don't show whether spin–orbit coupling has inverted the bands.", "Without spin–orbit coupling, a narrow gap in r²SCAN+rVV10 of a compound of Sb, Te, Hg or Tl can be too wide as well as too narrow.", "With spin–orbit coupling a gap in r²SCAN+rVV10 is usually too narrow, unless the bands are inverted, so it needn't be nearer the real one than the gap without."], "caution": "Some of these results are doubtful; see the notes after them.", "structure": {"cell": {"a": 3.376, "c": 20.891}, "sites": [["W", "1a", 0, 0, 0], ["W", "1b", "1/3", "2/3", 0.3297], ["Mo", "1a", 0, 0, 0.6406], ["Te", "1b", "1/3", "2/3", 0.0893], ["Te", "1b", "1/3", "2/3", 0.9107], ["Se", "1a", 0, 0, 0.2512], ["Se", "1a", 0, 0, 0.4081], ["Se", "1b", "1/3", "2/3", 0.5623], ["Se", "1b", "1/3", "2/3", 0.7188]], "relaxed_in": "r²SCAN+rVV10", "starting_structure": "a calculated one from the Alexandria database"}, "values": {"gap_slope_with_pressure_meV_per_GPa": 64.4, "gap_slope_with_log_volume_eV": -2.18, "least_direct_gap_slope_with_log_volume_eV": -2.18, "hydrostatic_bulk_modulus_GPa": 33.8}, "ground_state": {"method": "r²SCAN+rVV10", "program": "dft", "energy_above_hull_meV_per_atom": 66, "band_gap_eV": 0.52, "band_gap_with_spin_orbit_eV": 0.29, "magnetic_order": "none"}, "notes_on_the_results": {"notes": ["With 2% less and more volume (steps of 0.02 in ln V), and the shape and atoms relaxed, the pressure changes by +0.77 and −0.58 GPa, which is a bulk modulus of 33.8 GPa. Each 1% of volume changes a by 0.13% and c by 0.73%.", "The r²SCAN+rVV10 gap changes by +44 meV when squeezed and by −43 meV when stretched, so dE/d ln V is −2.18 eV and dE/dP is 64.4 meV per GPa.", "The gap stays direct, so the least direct gap has nearly the same slope.", "Its elastic constants didn't settle whether the structure is mechanically stable, and these results are for it with its symmetry kept.", "Spin–orbit coupling may invert the bands, and these values, which leave it out, could then be far off.", "The remaining notes are on the crystal's structure and ground state.", "Another structure of this formula, one from the Materials Project in space group P-6m2, lies 26 meV per atom below the crystal."]}, "run_times": {"this_property": ["r²SCAN+rVV10 relaxation in a fixed cell, 7 runs (9 atoms, 242 k-points): from 10 s (1 step) to 28 s (5 steps) on 16 vCPUs (Intel Xeon), summing to 2.3 min.", "r²SCAN+rVV10 single point with band energies, 3 runs (9 atoms, 144 k-points, bands at 30 k-points): 31 to 32 s each on 4 vCPUs (Intel Xeon), summing to 95 s.", "Together these used 44 vCPU-minutes."]}}